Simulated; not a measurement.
{"formula": "GdSbO2Br2", "space_group": "P4mm", "property": "Mössbauer parameters", "of": {"nucleus": "155Gd"}, "method": {"name": "r²SCAN+rVV10", "program": "dft", "known_error": "In our tests its isomer shifts missed 17 measured ones by 0.02 mm/s on average, of a range of 0.7."}, "notes": ["The parameters are for atoms at rest. Velocities are for the γ ray of 86.5 keV. The coupling is eQVzz, for the ground level's tabulated quadrupole moment Q of +1270 mb (Stone, IAEA, INDC(NDS)-0833, 2021).", "The isomer shift is against a source in SmPd₃, from the density at the nucleus by a straight line that is fitted to the measured shifts of 17 sites. Thirteen of those sites are in closely related silicides, and none is in an oxide. In our tests on three metals, Vzz was 0.4 to 1.6 times the measured one.", "Spin–orbit coupling is left out, which can move the gradients at and beside Gd and Sb. In our tests it moved some heavy elements' by next to nothing, and Bi's in Bi₂Se₃ by over half.", "The gradients are those of the magnetic state, whose order, uneven filling of the orbitals or slight distortion can give a site a gradient or an asymmetry that the structure's symmetry forbids.", "The remaining notes are on the crystal's structure and ground state.", "The gap in r²SCAN+rVV10 is typically 20 to 30% too narrow, by our tests.", "r²SCAN+rVV10 can choose the wrong magnetic order, or give one to a crystal that really has none."], "caution": "The crystal's structure or ground state is in some doubt; see the notes after the results.", "structure": {"cell": {"a": 3.846, "c": 7.946}, "sites": [["Gd", "1a", 0, 0, 0], ["Sb", "1b", 0.5, 0.5, 0.2985], ["O", "2c", 0.5, 0, 0.1556], ["Br", "1a", 0, 0, 0.5065], ["Br", "1b", 0.5, 0.5, 0.815]], "relaxed_in": "r²SCAN+rVV10", "starting_structure": "a calculated one, made by putting other elements into a structure from the Materials Project or the Crystallography Open Database and relaxing it with the learned potential PET-OMat"}, "values": {"sites": {"Gd": {"isomer_shift_mm_per_s": 0.52, "quadrupole_coupling_mm_per_s": 4.21, "Vzz_1e21_V_per_m2": 9.57, "asymmetry": 0, "Vzz_axis": "along c"}}}, "ground_state": {"method": "r²SCAN+rVV10", "program": "dft", "energy_above_hull_meV_per_atom": 24, "magnetic_order": "antiferromagnetic"}, "notes_on_the_results": {"notes": ["No hyperfine field is given, since in our tests at Eu and Gd its contact part was 3 to 8 times the whole measured field.", "The remaining notes are on the crystal's structure and ground state.", "The crystal's relaxation moved far from the starting structure."]}, "run_times": {"this_property": ["r²SCAN+rVV10 single point with electric field gradients (12 atoms, 150 k-points, spin-polarised): 2.1 min on 4 vCPUs (Intel Xeon)."]}}